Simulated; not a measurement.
{"formula": "GeSi", "space_group": "C2/m", "property": "electric field gradients and quadrupole couplings", "method": {"name": "r²SCAN", "program": "dft", "known_error": "In our tests on 74 crystals, 83 quadrupole couplings of various elements lay typically 10% from the measured ones, and within 25% four times in five, though small ones can be far off."}, "notes": ["The gradients are for atoms at rest. Vzz is the tensor's principal value of largest size. A coupling is the size of eQVzz/h, for the isotope's tabulated quadrupole moment Q (Stone, IAEA, INDC(NDS)-0833, 2021). A site's number counts its element's sites in the structure's order.", "The remaining notes are on the crystal's structure and ground state.", "The gap in r²SCAN is typically 20 to 30% too narrow, by our tests."], "caution": "The crystal's structure or ground state is in some doubt; see the notes after the results.", "values": {"sites": {"Ge1": {"Vzz_1e21_V_per_m2": -3.34, "asymmetry": 0.74, "Vzz_axis": "along b", "isotope": "73Ge", "quadrupole_coupling_size_MHz": 15.8, "highest_NQR_line_MHz": 2.51}, "Ge2": {"Vzz_1e21_V_per_m2": 2.05, "asymmetry": 0.7, "Vzz_axis": "towards a neighbouring Ge", "isotope": "73Ge", "quadrupole_coupling_size_MHz": 9.71, "highest_NQR_line_MHz": 1.55}, "Ge3": {"Vzz_1e21_V_per_m2": 3.23, "asymmetry": 0.39, "Vzz_axis": "towards a neighbouring Ge", "isotope": "73Ge", "quadrupole_coupling_size_MHz": 15.3, "highest_NQR_line_MHz": 2.52}, "Si1": {"Vzz_1e21_V_per_m2": 1.5, "asymmetry": 0.76}, "Si2": {"Vzz_1e21_V_per_m2": -1.14, "asymmetry": 0.27}, "Si3": {"Vzz_1e21_V_per_m2": -1.2, "asymmetry": 0.15}}}, "structure": {"cell": {"a": 17.683, "b": 3.921, "c": 7.574, "beta": 90.63}, "sites": [["Ge", "4i", 0.0582, 0, 0.4116], ["Ge", "4i", 0.2753, 0, 0.7477], ["Ge", "4i", 0.3703, 0, 0.9853], ["Si", "4i", 0.0568, 0, 0.0824], ["Si", "4i", 0.3022, 0, 0.2536], ["Si", "4i", 0.368, 0, 0.521]], "relaxed_in": "r²SCAN", "starting_structure": "a calculated one from the Open Quantum Materials Database"}, "ground_state": {"method": "r²SCAN", "program": "dft", "energy_above_hull_meV_per_atom": 54, "magnetic_order": "none"}, "notes_on_the_results": {"notes": ["By Löwdin's projections, Ge1's p orbital along the axis of Vzz holds 0.93 electrons, and the two across it 0.91 each on average; Ge2's p orbital along the axis of Vzz holds 0.92 electrons, and the two across it 0.93 each on average; Ge3's p orbital along the axis of Vzz holds 0.91 electrons, and the two across it 0.94 each on average. These counts move charge from anions to cations, so they compare only between sites with like neighbours, and to about 0.03 electron. In our tests an imbalance of under 0.2 electron followed the gradient poorly.", "The remaining notes are on the crystal's structure and ground state.", "Another structure of this formula, one from the Materials Project in space group P2_1, lies 46 meV per atom below the crystal."]}, "run_times": {"this_property": ["r²SCAN single point with electric field gradients (12 atoms, 160 k-points): 22 s on 4 vCPUs (Intel Xeon).", "r²SCAN single point (12 atoms, 160 k-points): 39 s on 4 vCPUs (Intel Xeon).", "Together these used 4.1 vCPU-minutes."]}}